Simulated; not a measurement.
{"material": "amorphous SiO₂/largely crystalline HfO₂ with an oxide layer of 50% Sm and 50% Ti", "family": "dipole layers between amorphous silica and largely crystalline hafnia", "design": {"dopant": "Ti", "codopant": "Sm", "share": 50}, "added_cations_1e14_per_cm2": {"Sm": 3.63, "Ti": 3.63}, "method": "Learned potentials made this structure. NEP89 quenched the two films, and PET-MAD relaxed them, and then, with every mass set to 25 u, melted the middle of the stack at 5000 K, held it at 3200 K for 4.5 ps, cooled it to 1400 K in 9 ps and then to 100 K, and relaxed it. r²SCAN in our DFT code at 500 eV (PAW, Γ point, dipole correction) then relaxed it for up to 12 steps, towards 0.12 eV/Å. Atoms tagged 0 stayed where the potentials put them, and those tagged 2 moved as one body. The undoped stacks' and crystalline oxides' values were calculated beforehand in our DFT code, with the same PAW files. A threshold shift is the vacuum step of a blank, which is the same stack with a layer of HfO₂, less this stack's. The learned potential is poor for open 4f shells, so it melted Y in place of Sm, and only the DFT relaxation tells the two apart. There Sm is trivalent, with its 4f electrons held in the core, so their levels are left out of the gap.", "check_against_measurements": "This method missed its check: for six elements, differences between mean shifts were 0.32 V off, where 0.25 was allowed and predicting no change gives 0.44. That supports a large change's direction, and not its size. The other quantities are unchecked. No measured shift was compared for Sm. Measured with Ti alone, in other stacks: about +0.25 V for 1 nm of its oxide (Maeng et al., Applied Physics Letters 96, 082905, 2010).", "limits": "There is no silicon channel, gate metal or fixed charge, and the layer was put at the interface by hand. The potentials have no explicit long-range electrostatics. PET-MAD's energies favour large dipoles more than r²SCAN's do, so it probably exaggerates differences between layers. The slab's free faces can set its gap. The melt's height is fixed by an assumed volume for each oxide, which the added thickness mostly repeats.", "note": "This is one small glass. Its step scatters from glass to glass by 0.6 to 1.2 V, depending on the layer, so only the mean of many is a prediction. A state's shares are as our DFT code divides it among the atoms, and another division would give other shares.", "caution": "Some of these results are doubtful; see the notes after them.", "zero_of_the_shifts": "The blank only adds HfO₂ to HfO₂, which should shift nothing, yet its vacuum step lies 0.26 ± 0.05 V from that of the stack with no layer, for an unknown cause. So the zero of these shifts is unsure by about that much, and those from the blank were mostly more negative than the measured ones. This layer's mean shift is negative from the blank and positive from the stack with no layer, so the calculation doesn't show which way it moves a threshold.", "threshold_shift_of_all_cells_V": {"mean": -0.202, "standard_error": 0.065, "cells": 126, "mean_from_the_stack_with_no_layer": 0.062}, "r2SCAN": {"vacuum_step_hafnia_less_silica_eV": -0.659, "slab_gap_eV": 2.842, "highest_filled_state_shares": {"Si": 0.0, "O": 0.95, "Hf": 0.05, "Ti": 0.0, "Sm": 0.0}, "lowest_empty_state_shares": {"Si": 0.0, "O": 0.2, "Hf": 0.02, "Ti": 0.77, "Sm": 0.0}, "threshold_shift_V": -0.957, "largest_force_left_eV_per_angstrom": 0.102, "dopants": {"Sm": {"effective_coordination_number": 5.61, "oxygen_bond_angstrom": 2.35, "share_of_its_oxygens_on_Si": 0.3, "share_of_its_oxygens_on_Hf": 0.78}, "Ti": {"effective_coordination_number": 4.51, "oxygen_bond_angstrom": 1.881, "share_of_its_oxygens_on_Si": 0.26, "share_of_its_oxygens_on_Hf": 0.84}}, "Si_O_Si_bridges": 42, "oxygens_on_one_Si": 12, "O_O_bonds": 0}, "structure_from_the_learned_potentials": {"cell_angstrom": [10.5, 10.5, 29.0], "elements": "Si O Si O O O O O O Si O O O O Si Si O Si O Si O O O O Si O Si Si O O Si O O Si Si Si O O O Si O Si O O O Si Si Si Si O O O O O O O O O O O Si Si O O Si O O Si O O O O Hf O O O O O O O O O O O Hf Hf Hf O Hf O O O O O Hf Hf O O Hf O Hf O O O Hf O O O O Hf Hf O O Hf O O O O Hf Hf O O Hf Hf O O Hf O O Hf O O O Hf Hf O O O Hf O Hf O Hf O Ti Ti O O Sm Sm Ti O O O Sm O O O O O O O Ti O O Sm", "tags": "1110101011001010111000011000011000001001101011011110011011100010000111001111212221121112122211122121222212112221222121112112111221111221122122221111111111111111111111", "positions_angstrom": [[5.277, 9.648, 11.552], [10.464, 0.7, 10.307], [2.528, 8.745, 11.36], [9.895, 1.526, 6.279], [0.258, 6.221, 11.966], [2.95, 8.216, 5.557], [3.747, 9.444, 12.24], [3.954, 6.67, 8.982], [9.978, 5.906, 14.779], [10.318, 9.726, 10.973], [7.539, 0.433, 5.51], [5.524, 9.154, 5.482], [10.445, 3.331, 14.118], [8.316, 4.594, 7.922], [10.413, 1.899, 14.849], [4.426, 3.384, 8.805], [3.657, 2.554, 12.842], [7.248, 4.169, 9.156], [1.904, 2.314, 10.662], [0.412, 2.685, 6.822], [1.203, 8.597, 7.468], [1.874, 0.763, 8.446], [1.94, 2.366, 6.406], [7.484, 5.168, 10.429], [7.36, 5.201, 12.076], [10.326, 4.081, 6.257], [7.068, 9.426, 5.952], [8.041, 10.284, 8.552], [0.317, 2.795, 8.451], [5.315, 8.568, 10.314], [3.101, 3.122, 11.456], [9.375, 7.399, 7.502], [2.1, 6.208, 7.051], [9.219, 7.242, 5.885], [4.06, 9.236, 6.211], [2.875, 1.327, 7.256], [2.484, 4.616, 11.706], [3.12, 4.274, 8.476], [8.546, 5.795, 5.56], [9.33, 4.503, 14.261], [6.275, 9.367, 12.797], [1.636, 7.568, 6.278], [6.055, 4.525, 12.682], [5.764, 4.244, 8.451], [7.179, 2.687, 9.913], [6.914, 1.338, 10.753], [8.265, 1.59, 6.387], [4.173, 8.246, 9.193], [1.66, 5.935, 11.311], [4.356, 3.137, 10.396], [7.657, 10.497, 10.086], [0.289, 7.352, 5.352], [3.415, 0.221, 6.212], [7.547, 6.8, 12.587], [2.82, 8.93, 9.813], [9.588, 9.929, 8.216], [7.414, 1.528, 12.261], [5.414, 0.646, 10.937], [9.173, 9.493, 12.082], [7.849, 1.303, 7.966], [10.303, 8.498, 8.266], [2.657, 5.803, 8.526], [1.544, 6.032, 9.676], [7.112, 9.356, 7.584], [8.732, 4.411, 6.378], [4.313, 8.902, 7.763], [8.168, 8.371, 5.351], [0.998, 1.681, 9.487], [1.174, 9.425, 11.883], [10.398, 8.45, 9.909], [4.19, 2.051, 7.902], [7.878, 3.098, 5.886], [6.076, 1.675, 19.343], [3.796, 10.102, 15.06], [1.894, 2.951, 18.524], [2.644, 7.21, 11.856], [0.861, 4.064, 23.648], [4.866, 7.244, 14.102], [4.363, 4.064, 23.649], [0.862, 9.313, 23.649], [9.614, 1.654, 21.639], [6.279, 5.771, 17.689], [4.538, 4.629, 15.571], [7.862, 9.312, 23.648], [9.566, 0.224, 19.377], [7.939, 0.094, 13.547], [2.696, 1.398, 19.496], [4.364, 9.312, 23.649], [9.725, 6.705, 19.276], [6.113, 9.63, 21.829], [6.111, 1.657, 21.639], [9.614, 9.629, 21.828], [6.537, 8.507, 18.941], [7.038, 1.324, 15.033], [7.735, 8.817, 17.424], [2.612, 8.162, 23.22], [4.359, 6.872, 23.586], [9.483, 4.984, 17.912], [9.614, 2.913, 23.221], [9.637, 2.176, 16.269], [4.363, 5.497, 22.119], [7.865, 4.063, 23.649], [7.865, 6.871, 23.589], [4.364, 1.623, 23.596], [5.978, 6.711, 19.577], [2.612, 4.382, 21.83], [4.461, 0.388, 19.904], [2.824, 0.342, 17.686], [9.614, 4.377, 21.826], [6.113, 2.912, 23.222], [9.614, 8.162, 23.22], [8.758, 0.057, 17.379], [0.863, 6.871, 23.593], [4.364, 0.25, 22.123], [2.607, 6.908, 21.635], [4.034, 7.945, 19.237], [0.864, 1.622, 23.595], [9.706, 0.735, 14.047], [4.977, 6.471, 16.164], [2.643, 6.554, 19.421], [2.615, 1.66, 21.641], [7.719, 0.532, 20.035], [3.239, 8.408, 14.26], [2.613, 2.914, 23.224], [1.551, 4.261, 16.441], [1.03, 0.294, 19.982], [0.073, 3.349, 17.673], [6.114, 4.38, 21.831], [6.114, 6.905, 21.637], [3.419, 3.779, 17.227], [7.857, 5.989, 19.944], [0.839, 5.653, 20.053], [9.78, 2.094, 18.869], [7.864, 0.247, 22.122], [0.862, 5.499, 22.119], [3.426, 5.725, 17.675], [7.153, 2.796, 17.912], [7.863, 1.621, 23.591], [0.864, 0.25, 22.122], [8.705, 7.104, 17.143], [7.865, 5.496, 22.12], [9.616, 6.905, 21.637], [6.113, 8.162, 23.219], [2.614, 9.634, 21.832], [7.688, 1.537, 16.76], [7.908, 5.464, 16.77], [5.985, 8.405, 16.395], [8.655, 4.534, 12.8], [1.287, 6.458, 16.211], [5.299, 3.114, 14.084], [6.734, 7.627, 14.014], [3.303, 7.67, 16.119], [4.371, 5.538, 20.064], [8.234, 4.147, 15.459], [4.609, 9.437, 17.865], [8.131, 8.742, 14.569], [1.331, 7.926, 14.43], [4.376, 2.735, 18.803], [6.934, 6.284, 15.266], [9.287, 8.671, 19.073], [6.246, 0.473, 17.683], [1.378, 1.384, 15.224], [2.921, 0.883, 15.929], [4.028, 2.255, 15.942], [1.064, 7.223, 18.182], [9.957, 7.627, 13.301]]}, "structure_after_r2SCAN": {"cell_angstrom": [10.5, 10.5, 29.0], "elements": "Si O Si O O O O O O Si O O O O Si Si O Si O Si O O O O Si O Si Si O O Si O O Si Si Si O O O Si O Si O O O Si Si Si Si O O O O O O O O O O O Si Si O O Si O O Si O O O O Hf O O O O O O O O O O O Hf Hf Hf O Hf O O O O O Hf Hf O O Hf O Hf O O O Hf O O O O Hf Hf O O Hf O O O O Hf Hf O O Hf Hf O O Hf O O Hf O O O Hf Hf O O O Hf O Hf O Hf O Ti Ti O O Sm Sm Ti O O O Sm O O O O O O O Ti O O Sm", "tags": "1110101011001010111000011000011000001001101011011110011011100010000111001111212221121112122211122121222212112221222121112112111221111221122122221111111111111111111111", "positions_angstrom": [[5.295, 9.601, 11.537], [10.496, 0.69, 10.308], [2.541, 8.712, 11.369], [9.895, 1.526, 6.279], [0.287, 5.991, 11.962], [2.95, 8.216, 5.557], [3.782, 9.36, 12.234], [3.954, 6.67, 8.982], [9.866, 5.583, 14.707], [10.361, 9.71, 10.952], [7.539, 0.433, 5.51], [5.524, 9.154, 5.482], [10.543, 3.116, 13.863], [8.316, 4.594, 7.922], [10.64, 1.733, 14.696], [4.426, 3.384, 8.805], [3.727, 2.396, 12.782], [7.248, 4.168, 9.143], [1.922, 2.329, 10.646], [0.412, 2.685, 6.822], [1.203, 8.597, 7.468], [1.874, 0.763, 8.446], [1.94, 2.366, 6.406], [7.5, 5.214, 10.352], [7.371, 5.176, 11.993], [10.326, 4.081, 6.257], [7.068, 9.426, 5.952], [8.041, 10.284, 8.552], [0.317, 2.795, 8.451], [5.343, 8.546, 10.281], [3.16, 3.058, 11.457], [9.375, 7.399, 7.502], [2.1, 6.208, 7.051], [9.219, 7.242, 5.885], [4.06, 9.236, 6.211], [2.875, 1.327, 7.256], [2.614, 4.58, 11.714], [3.12, 4.274, 8.476], [8.546, 5.795, 5.56], [9.339, 4.183, 14.043], [6.308, 9.296, 12.753], [1.636, 7.568, 6.278], [6.042, 4.496, 12.52], [5.764, 4.244, 8.451], [7.186, 2.692, 9.929], [6.892, 1.334, 10.752], [8.265, 1.59, 6.387], [4.182, 8.239, 9.187], [1.702, 5.834, 11.315], [4.393, 3.088, 10.375], [7.664, 10.514, 10.084], [0.289, 7.352, 5.352], [3.415, 0.221, 6.212], [7.618, 6.738, 12.543], [2.825, 8.9, 9.822], [9.588, 9.929, 8.216], [7.335, 1.501, 12.293], [5.404, 0.605, 10.922], [9.178, 9.439, 11.994], [7.849, 1.303, 7.966], [10.303, 8.498, 8.266], [2.657, 5.803, 8.526], [1.564, 6.002, 9.691], [7.112, 9.356, 7.584], [8.732, 4.411, 6.378], [4.313, 8.902, 7.763], [8.168, 8.371, 5.351], [1.01, 1.691, 9.488], [1.193, 9.4, 11.887], [10.443, 8.432, 9.895], [4.19, 2.051, 7.902], [7.878, 3.098, 5.886], [6.366, 1.178, 19.167], [3.956, 9.692, 14.996], [2.209, 2.706, 18.532], [2.62, 7.169, 11.88], [1.169, 3.553, 23.43], [4.95, 6.96, 13.941], [4.67, 3.553, 23.43], [1.17, 8.802, 23.431], [9.922, 1.144, 21.421], [6.623, 5.472, 17.417], [4.788, 4.255, 15.443], [8.17, 8.801, 23.43], [9.886, -0.132, 19.176], [8.019, -0.025, 13.478], [2.976, 1.029, 19.301], [4.671, 8.802, 23.43], [10.012, 6.359, 19.178], [6.421, 9.119, 21.611], [6.418, 1.146, 21.421], [9.921, 9.118, 21.61], [6.769, 8.074, 18.672], [7.22, 1.09, 15.006], [7.976, 8.595, 17.229], [2.919, 7.651, 23.001], [4.667, 6.362, 23.368], [9.852, 4.858, 17.598], [9.921, 2.402, 23.003], [10.013, 2.033, 16.186], [4.671, 4.987, 21.9], [8.172, 3.552, 23.431], [8.173, 6.36, 23.371], [4.672, 1.112, 23.378], [6.288, 6.28, 19.339], [2.92, 3.871, 21.612], [4.708, -0.072, 19.677], [2.924, 0.092, 17.445], [9.921, 3.866, 21.608], [6.421, 2.401, 23.004], [9.921, 7.651, 23.002], [9.138, -0.219, 17.181], [1.17, 6.36, 23.375], [4.672, -0.26, 21.905], [2.914, 6.397, 21.417], [4.329, 7.495, 19.03], [1.171, 1.111, 23.376], [9.785, 0.585, 14.0], [5.149, 6.078, 16.006], [2.95, 6.123, 19.26], [2.922, 1.149, 21.423], [8.023, 0.052, 19.829], [3.295, 8.042, 14.17], [2.92, 2.403, 23.005], [1.797, 3.813, 16.312], [1.336, -0.15, 19.777], [0.386, 3.142, 17.718], [6.422, 3.869, 21.613], [6.421, 6.395, 21.419], [3.679, 3.368, 17.072], [8.168, 5.548, 19.728], [1.1, 5.117, 19.81], [10.049, 1.772, 18.746], [8.172, -0.263, 21.903], [1.17, 4.988, 21.901], [3.694, 5.31, 17.509], [7.44, 2.384, 17.883], [8.17, 1.11, 23.373], [1.172, -0.261, 21.904], [8.987, 6.962, 16.696], [8.173, 4.986, 21.901], [9.924, 6.394, 21.419], [6.42, 7.652, 23.001], [2.922, 9.123, 21.614], [8.069, 1.291, 16.643], [8.213, 5.326, 16.345], [6.198, 8.045, 16.08], [8.638, 4.344, 12.61], [1.29, 6.086, 16.148], [5.618, 2.813, 13.877], [6.747, 7.551, 14.019], [3.448, 7.268, 15.993], [4.698, 5.078, 19.848], [8.267, 3.737, 15.23], [4.751, 9.069, 17.575], [8.188, 8.673, 14.511], [1.375, 7.641, 14.421], [4.668, 2.244, 18.572], [7.072, 5.986, 14.978], [9.495, 8.302, 18.853], [6.616, 0.018, 17.488], [1.622, 1.15, 14.813], [3.073, 0.582, 15.679], [4.263, 1.868, 15.758], [1.355, 6.942, 18.173], [9.949, 7.496, 13.264]]}, "notes_on_the_results": {"known_limit": "Where our DFT code holds a lanthanide's 4f shell in the core, it uses pslibrary's PAW files with an added f projector. That projector was set by agreement with VASP, so a repeat in VASP isn't wholly independent. "}, "run_times": ["melt and quench of 2 cells with the learned potential PET-MAD, 64 runs (166 atoms): 2,433 to 7,972 s each on 4 vCPUs (AMD EPYC, Intel Xeon).", "r²SCAN relaxation in our DFT code, 128 runs (166 atoms): 126 to 1,040 s each on 16 vCPUs (AMD EPYC, Intel Xeon).", "HSE06 single point in our DFT code, 4 runs (166 atoms): 474 to 921 s each on 16 vCPUs (AMD EPYC)."]}